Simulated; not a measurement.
{"formula": "C16H11AgF2N3O2P", "space_group": "P-1", "property": "electric field gradients and quadrupole couplings", "method": {"name": "r²SCAN+rVV10", "program": "dft", "known_error": "In our tests on 74 crystals, 83 quadrupole couplings of various elements lay typically 10% from the measured ones, and within 25% four times in five, though small ones can be far off."}, "notes": ["The gradients are for atoms at rest. Vzz is the tensor's principal value of largest size. A coupling is the size of eQVzz/h, for the isotope's tabulated quadrupole moment Q (Stone, IAEA, INDC(NDS)-0833, 2021). A site's number counts its element's sites in the structure's order.", "Our tests had no ²H, and no ¹⁴N in a molecule. Where water or a CH₃, NH₃ or NH₄ group turns, a measured coupling is an average, and can be far smaller.", "The remaining notes are on the crystal's structure and ground state.", "r²SCAN+rVV10 puts Cu's and Ag's filled d levels too high, so such a compound's gap is typically 0.6 to 1.1 eV too narrow, and can close."], "caution": "Some of these results are doubtful; see the notes after them.", "values": {"sites": {"Ag": {"Vzz_1e21_V_per_m2": -20.0, "asymmetry": 0.3}, "C1": {"Vzz_1e21_V_per_m2": 3.2, "asymmetry": 0.9}, "C2": {"Vzz_1e21_V_per_m2": 3.12, "asymmetry": 0.85}, "C3": {"Vzz_1e21_V_per_m2": 2.88, "asymmetry": 0.24}, "C4": {"Vzz_1e21_V_per_m2": 3.03, "asymmetry": 0.28}, "C5": {"Vzz_1e21_V_per_m2": 2.63, "asymmetry": 0.77}, "C6": {"Vzz_1e21_V_per_m2": -2.35, "asymmetry": 0.12}, "C7": {"Vzz_1e21_V_per_m2": -4.06, "asymmetry": 0.04}, "C8": {"Vzz_1e21_V_per_m2": -1.55, "asymmetry": 0.31}, "C9": {"Vzz_1e21_V_per_m2": 2.09, "asymmetry": 0.12}, "C10": {"Vzz_1e21_V_per_m2": 3.08, "asymmetry": 0.8}, "C11": {"Vzz_1e21_V_per_m2": -1.57, "asymmetry": 0.41}, "C12": {"Vzz_1e21_V_per_m2": 3.37, "asymmetry": 0.87}, "C13": {"Vzz_1e21_V_per_m2": 2.72, "asymmetry": 0.22}, "C14": {"Vzz_1e21_V_per_m2": -2.29, "asymmetry": 0.02}, "C15": {"Vzz_1e21_V_per_m2": 2.93, "asymmetry": 0.26}, "C16": {"Vzz_1e21_V_per_m2": 2.65, "asymmetry": 0.74}, "P": {"Vzz_1e21_V_per_m2": -10.3, "asymmetry": 0.46}, "O1": {"Vzz_1e21_V_per_m2": 8.21, "asymmetry": 0.3, "isotope": "17O", "quadrupole_coupling_size_MHz": 5.08, "highest_NQR_line_MHz": 1.5}, "O2": {"Vzz_1e21_V_per_m2": 7.27, "asymmetry": 0.21, "isotope": "17O", "quadrupole_coupling_size_MHz": 4.5, "highest_NQR_line_MHz": 1.34}, "N1": {"Vzz_1e21_V_per_m2": -6.46, "asymmetry": 0.22, "Vzz_axis": "at 59° to its shortest bond (to C)", "isotope": "14N", "quadrupole_coupling_size_MHz": 3.19, "highest_NQR_line_MHz": 2.57}, "N2": {"Vzz_1e21_V_per_m2": -7.63, "asymmetry": 0.01, "Vzz_axis": "towards a neighbouring C", "isotope": "14N", "quadrupole_coupling_size_MHz": 3.77, "highest_NQR_line_MHz": 2.84}, "N3": {"Vzz_1e21_V_per_m2": -6.43, "asymmetry": 0.19, "Vzz_axis": "at 59° to its shortest bond (to C)", "isotope": "14N", "quadrupole_coupling_size_MHz": 3.18, "highest_NQR_line_MHz": 2.53}, "H1": {"Vzz_1e21_V_per_m2": 2.81, "asymmetry": 0.09, "isotope": "2H", "quadrupole_coupling_size_MHz": 0.194, "highest_NQR_line_MHz": 0.15}, "H2": {"Vzz_1e21_V_per_m2": 2.64, "asymmetry": 0.07, "isotope": "2H", "quadrupole_coupling_size_MHz": 0.183, "highest_NQR_line_MHz": 0.14}, "H3": {"Vzz_1e21_V_per_m2": 2.81, "asymmetry": 0.06, "isotope": "2H", "quadrupole_coupling_size_MHz": 0.194, "highest_NQR_line_MHz": 0.149}, "H4": {"Vzz_1e21_V_per_m2": 2.75, "asymmetry": 0.06, "isotope": "2H", "quadrupole_coupling_size_MHz": 0.19, "highest_NQR_line_MHz": 0.145}, "H5": {"Vzz_1e21_V_per_m2": 2.76, "asymmetry": 0.02, "isotope": "2H", "quadrupole_coupling_size_MHz": 0.191, "highest_NQR_line_MHz": 0.144}, "H6": {"Vzz_1e21_V_per_m2": 2.83, "asymmetry": 0.08, "isotope": "2H", "quadrupole_coupling_size_MHz": 0.195, "highest_NQR_line_MHz": 0.15}, "H7": {"Vzz_1e21_V_per_m2": 2.78, "asymmetry": 0.04, "isotope": "2H", "quadrupole_coupling_size_MHz": 0.192, "highest_NQR_line_MHz": 0.146}, "H8": {"Vzz_1e21_V_per_m2": 2.8, "asymmetry": 0.03, "isotope": "2H", "quadrupole_coupling_size_MHz": 0.194, "highest_NQR_line_MHz": 0.147}, "H9": {"Vzz_1e21_V_per_m2": 2.72, "asymmetry": 0.07, "isotope": "2H", "quadrupole_coupling_size_MHz": 0.188, "highest_NQR_line_MHz": 0.144}, "H10": {"Vzz_1e21_V_per_m2": 2.9, "asymmetry": 0.07, "isotope": "2H", "quadrupole_coupling_size_MHz": 0.2, "highest_NQR_line_MHz": 0.154}, "H11": {"Vzz_1e21_V_per_m2": 2.75, "asymmetry": 0.07, "isotope": "2H", "quadrupole_coupling_size_MHz": 0.19, "highest_NQR_line_MHz": 0.146}, "F1": {"Vzz_1e21_V_per_m2": 16.9, "asymmetry": 0.08}, "F2": {"Vzz_1e21_V_per_m2": 16.9, "asymmetry": 0.09}}}, "structure": {"cell": {"a": 6.984, "b": 8.06, "c": 15.071, "alpha": 101.1, "beta": 88.68, "gamma": 107.06}, "sites": [["Ag", "2i", 0.1359, 0.4323, 0.0512], ["C", "2i", 0.0062, 0.5873, 0.2383], ["C", "2i", 0.0459, 0.7142, 0.7824], ["C", "2i", 0.0737, 0.407, 0.6768], ["C", "2i", 0.1265, 0.7209, 0.6981], ["C", "2i", 0.1427, 0.5641, 0.6433], ["C", "2i", 0.2236, 0.5654, 0.557], ["C", "2i", 0.2587, 0.0431, 0.4921], ["C", "2i", 0.2926, 0.5705, 0.4822], ["C", "2i", 0.279, 0.056, 0.3979], ["C", "2i", 0.3087, 0.2671, 0.8756], ["C", "2i", 0.366, 0.5761, 0.3994], ["C", "2i", 0.4009, 0.572, 0.9014], ["C", "2i", 0.3982, 0.2579, 0.7928], ["C", "2i", 0.4309, 0.5836, 0.3241], ["C", "2i", 0.494, 0.5759, 0.8197], ["C", "2i", 0.4891, 0.4154, 0.7622], ["P", "2i", 0.2551, 0.9471, 0.1023], ["O", "2i", 0.1845, 0.765, 0.0486], ["O", "2i", 0.1997, 0.9962, 0.1966], ["N", "2i", 0.0192, 0.4365, 0.1856], ["N", "2i", 0.2411, 0.0326, 0.5673], ["N", "2i", 0.3063, 0.4205, 0.9287], ["H", "2i", 0.0285, 0.8326, 0.8255], ["H", "2i", 0.0618, 0.7072, 0.2112], ["H", "2i", 0.0846, 0.2831, 0.6372], ["H", "2i", 0.1736, 0.8442, 0.6739], ["H", "2i", 0.1334, 0.039, 0.3668], ["H", "2i", 0.2349, 0.1481, 0.9008], ["H", "2i", 0.379, 0.1853, 0.3915], ["H", "2i", 0.3409, -0.0463, 0.3617], ["H", "2i", 0.3956, 0.6924, 0.9465], ["H", "2i", 0.3932, 0.1311, 0.7513], ["H", "2i", 0.4334, 0.2994, 0.2007], ["F", "2i", 0.2051, 0.0755, 0.0454], ["F", "2i", 0.4902, 1.0159, 0.0972]], "relaxed_in": "r²SCAN+rVV10", "starting_structure": "a measured one from the Crystallography Open Database"}, "ground_state": {"method": "r²SCAN+rVV10", "program": "dft", "energy_above_hull_meV_per_atom": 346, "magnetic_order": "none"}, "notes_on_the_results": {"notes": ["By Löwdin's projections, N1's p orbital along the axis of Vzz holds 1.55 electrons, and the two across it 1.19 each on average; N2's p orbital along the axis of Vzz holds 1.50 electrons, and the two across it 1.13 each on average; N3's p orbital along the axis of Vzz holds 1.55 electrons, and the two across it 1.19 each on average. These counts move charge from anions to cations, so they compare only between sites with like neighbours, and to about 0.03 electron. In our tests such counts followed large changes of a gradient, but not always those of about 10%.", "Where the asymmetry is near 1, Vzz's sign and axis say little.", "The remaining notes are on the crystal's structure and ground state.", "Its volume ends 6% smaller and its cell's a ends 7% shorter than in the measured structure from which it began. The calculation leaves out thermal and zero-point expansion."]}, "run_times": {"this_property": ["r²SCAN+rVV10 single point with electric field gradients (72 atoms, 60 k-points): 49 s on 16 vCPUs (AMD EPYC).", "r²SCAN+rVV10 single point (72 atoms, 60 k-points): 48 s on 16 vCPUs (AMD EPYC).", "Together these used 26 vCPU-minutes."]}}